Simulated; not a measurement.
{"formula": "Pd5Zn", "space_group": "Cmmm", "property": "Bader charges", "method": {"name": "r²SCAN, with Bader's analysis of the density", "program": "our DFT code", "known_error": "In our tests on over 100 crystals, our DFT code's and VASP's mean charges of an element differed by 0.01 e in the median, and by about 0.3 e at most, in perchlorates, where our DFT code's match a calculation with all the electrons."}, "notes": ["A Bader charge is not an oxidation state: in a salt it's usually smaller, and in an alloy it also counts how the atoms share the space.", "Our own script averages the atoms' charges, and gives any maximum of the density on a bond between two like atoms of a non-metal or metalloid to those atoms.", "Electrons between the atoms, as in an electride, count as an atom's unless the density has a maximum there."], "caution": "The crystal's structure or ground state is in some doubt; see the notes after the results.", "structure": {"cell": {"a": 3.833, "b": 11.672, "c": 3.923}, "sites": [["Pd", "2a", 0, 0, 0], ["Pd", "4i", 0, 0.3353, 0], ["Pd", "4j", 0, 0.1634, 0.5], ["Zn", "2c", 0.5, 0, 0.5]], "relaxed_in": "r²SCAN", "starting_structure": "a calculated one from the Open Quantum Materials Database"}, "values": {"mean_charges_e": {"Pd": -0.12, "Zn": 0.59}, "mean_basin_volumes_Å3": {"Pd": 15.3, "Zn": 11.0}}, "ground_state": {"method": "r²SCAN", "program": "our DFT code", "energy_above_hull_meV_per_atom": 4, "magnetic_order": "ferromagnetic", "kind_of_order_is_decided_in_this_method": false}, "notes_on_the_results": {"notes": ["The remaining notes are on the crystal's structure and ground state.", "Learned potentials relaxed some other structures of this formula and put them higher, and DFT didn't calculate them, so one may still be lower.", "The magnetic order is undecided, since the lowest states are too close to rank with confidence. DFT often gives a metal weak moments that the real one lacks, so this one's may not be real."]}, "run_times": {"this_property": ["Our DFT code, r²SCAN single point with Bader charges (6 atoms, 972 k-points, spin-polarised): 2.0 min on 4 vCPUs (AMD EPYC)."]}}